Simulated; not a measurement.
{"formula": "Na4Sc3VSe8", "space_group": "R-3m", "property": "magnetic ground state among collinear orders", "method": {"name": "r²SCAN", "program": "dft", "known_error": "On insulators without a U in our tests, it told rightly whether a magnet has a net moment or is an antiferromagnet in 124 of 135, missed measured ordered moments by 0.4 μB on average, and gave an order to 9 of 22 that really have none. Its competing phases and elements may have used any of our builds. Put on one zero, their energies agreed within 0.13 meV per atom in nine of ten, but about one magnetic run in fifty ended in another state."}, "notes": ["The moments are spins alone, and a site's is that within a sphere whose radius is about 0.4 of its atom's shortest bond."], "caution": "Some of these results are doubtful; see the notes after them.", "structure": {"cell": {"a": 7.768, "c": 20.652}, "sites": [["Na", "3a", 0, 0, 0], ["Na", "9e", 0.5, 0, 0], ["Sc", "9d", 0.5, 0, 0.5], ["V", "3b", 0, 0, 0.5], ["Se", "6c", 0, 0, 0.2403], ["Se", "18h", 0.1622, 0.8378, 0.5719]], "relaxed_in": "r²SCAN", "starting_structure": "a calculated one from the Alexandria database"}, "values": {"magnetic_order": "antiferromagnetic", "kind_of_order_is_decided_in_this_method": true, "net_moment_μB_per_formula_unit": 0.0, "site_moments_μB": {"V": [1.88, -1.88]}, "list_of_orders_from_another_structure_or_filling": [{"order": "the ground state's order (spins opposed in 2/3 of the V–V pairs at 7.76 Å and 2/3 at 8.22 Å)", "energy_meV_per_magnetic_atom": -142}, {"order": "spins opposed in 2/3 of the V–V pairs at 7.76 Å and 1/3 at 8.22 Å", "energy_meV_per_magnetic_atom": -141}, {"order": "parallel spins", "energy_meV_per_magnetic_atom": 0}, {"order": "spins opposed in none of the V–V pairs at 7.76 Å and all at 8.22 Å", "energy_meV_per_magnetic_atom": 1.2}]}, "ground_state": {"method": "r²SCAN", "program": "dft", "energy_above_hull_meV_per_atom": 11}, "notes_on_the_results": {"notes": ["By their coarse meshes of k-points, the list's energies can be several meV off.", "Spins are opposed in 2/3 of the V–V pairs at 7.77 Å and in 2/3 at 8.22 Å. The spins form alternating (012) layers, 5.6 Å apart. With its spins parallel, the net moment is 2.00 μB per formula unit, which counts the spin outside the spheres too.", "This is the lowest state found from seven collinear starts. The list's distances and energies, per V, are from rougher runs with fewer k-points, on the structure to which parallel spins first relaxed. With the two compared states relaxed and with the full k-points, this state lies 9.8 meV per V below parallel spins. The list leaves out the state without moments, which lies at +1215. In the list, the states at 0 and +1.2 are metals.", "Parallel spins gain 132 meV per V on leaving the crystal's symmetry, under which the electrons share a degenerate level's orbitals equally. That comes from filling some of those orbitals rather than others, together with the distortion, and mostly from the filling if the atoms hardly move. The comparison of the orders allows for it.", "The list is from before parallel spins gained 132 meV per V, so its differences hold much of that gain, and aren't couplings of the spins.", "Without a U, the gap in r²SCAN of a compound with moments on an open d shell can be several times too narrow."]}}